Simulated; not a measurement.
{"formula": "Mn2CoZn", "space_group": "P4mm", "property": "magnetic ground state among collinear orders", "method": {"name": "r²SCAN", "program": "dft", "known_error": "On metals of V to Ni other than oxides and halides in our tests, it told rightly whether a magnet has a net moment or is an antiferromagnet in 82 of 96, made strong magnets' net moments 14% too large on average, and gave moments to 13 of 22 that have no magnetic order. Its competing phases and elements may have used any of our builds. Put on one zero, their energies agreed within 0.13 meV per atom in nine of ten, but about one magnetic run in fifty ended in another state."}, "notes": ["The moments are spins alone, and a site's is that within a sphere whose radius is about 0.4 of its atom's shortest bond.", "A label such as Mn1 counts that element's sites, in the structure's order.", "The polarisation is averaged over about 0.1 eV.", "Moments that are too large can reverse the polarisation's sign, as they do in iron.", "r²SCAN puts the magnetic metals Cr, Fe and Co too low in energy beside many of their compounds, so one that has been made can seem unstable, most of all where that element is among its competing phases.", "In our tests r²SCAN made most magnetic metals' net moments too large, a few by over half. A weak moment can be several times too large, and even a large one may not be real.", "r²SCAN's large moments on Mn made several metals' volumes over 5% too large in our tests."], "caution": "Some of these results are doubtful; see the notes after them.", "structure": {"cell": {"a": 3.008, "c": 5.759}, "sites": [["Mn", "1a", 0, 0, 0], ["Mn", "1b", 0.5, 0.5, 0.263], ["Co", "1a", 0, 0, 0.4938], ["Zn", "1b", 0.5, 0.5, 0.723]], "relaxed_in": "r²SCAN", "starting_structure": "a calculated one from the Alexandria database"}, "values": {"magnetic_order": "ferrimagnetic", "kind_of_order_is_decided_in_this_method": false, "net_moment_μB_per_formula_unit": 1.01, "magnetisation_T": 0.23, "site_moments_μB": {"Mn1": -3.75, "Mn2": 3.39, "Co": 1.53}, "spin_polarisation_at_fermi_level_percent": 25, "list_of_orders": [{"order": "the ground state's order (spins opposed in none of the Co–Mn2 pairs at 2.51 Å, all of the Mn1–Mn2 pairs at 2.61 Å and all of the Co–Mn1 pairs at 2.91 Å)", "energy_meV_per_magnetic_atom": -216}, {"order": "spins opposed in none of the Co–Mn2 pairs at 2.51 Å, all of the Mn1–Mn2 pairs at 2.61 Å and none of the Co–Mn1 pairs at 2.91 Å", "energy_meV_per_magnetic_atom": -215}, {"order": "spins opposed in half of the Co–Mn2 pairs at 2.51 Å, half of the Mn1–Mn2 pairs at 2.61 Å and all of the Co–Mn1 pairs at 2.91 Å", "energy_meV_per_magnetic_atom": -30}, {"order": "parallel spins", "energy_meV_per_magnetic_atom": 0}]}, "ground_state": {"method": "r²SCAN", "program": "dft", "energy_above_hull_meV_per_atom": 77}, "notes_on_the_results": {"notes": ["By their coarse meshes of k-points, the list's energies can be several meV off.", "The magnetic order is undecided, since the lowest states are too close to rank with confidence. One of them has opposed spins and no net moment, and the values are for another. Spins are parallel out to 2.51 Å, and opposed in all of the Mn1–Mn2 pairs at 2.61 Å and in all of the Co–Mn1 pairs at 2.84 Å.", "This is the lowest state found from 23 collinear starts. The list's distances and energies, per Mn or Co atom, are from rougher runs with fewer k-points, on one structure close to the final one. With the two compared states relaxed and with the full k-points, this state lies 185 meV per Mn or Co atom below parallel spins. The list leaves out further states, from −12.9 up."]}}